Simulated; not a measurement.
{"formula": "C12H10Cu3I3N6", "space_group": "P-1", "property": "band gap", "method": {"name": "HSE06, without phonons or spin–orbit coupling, but for the values that name the coupling", "program": "dft", "known_error": "In our tests on 80 compounds of Cu or Ag, HSE06 missed the measured gap by 0.35 eV on average, and was usually too narrow."}, "notes": ["The change that spin–orbit coupling makes to the gap is from HSE06 made self-consistent with it.", "Coordinates of k are in the reciprocal axes of the conventional cell.", "The remaining notes are on the crystal's structure and ground state.", "r²SCAN binds monovalent Cu in halides too weakly against divalent Cu and the metal, by 0.3 to 0.5 eV for each Cu atom in our tests against measurement. So it makes the real CuCl, CuBr and CuI unstable, and halides with less Cu too stable."], "values": {"band_gap_eV": 2.64, "gap_type": "indirect", "valence_top_at": "zone-boundary point k = (0.5, 0, 0.5)", "conduction_bottom_at": "zone-boundary point k = (0, 0.5, 0)", "least_direct_gap_eV": 2.71, "least_direct_gap_at": "zone-boundary point k = (0.5, 0, 0.5)", "band_gap_with_spin_orbit_eV": 2.57, "least_direct_gap_with_spin_orbit_eV": 2.65}, "structure": {"cell": {"a": 7.328, "b": 7.7, "c": 15.88, "alpha": 78.82, "beta": 88.84, "gamma": 89.67}, "sites": [["Cu", "2i", 0.1648, 0.2715, 0.1752], ["Cu", "2i", 0.1799, 0.4272, 0.3751], ["Cu", "2i", 0.2661, 0.9914, 0.2706], ["C", "2i", 0.1305, 0.3803, 0.7115], ["C", "2i", 0.155, 0.4891, 0.8281], ["C", "2i", 0.1586, 0.2776, 0.6446], ["C", "2i", 0.1624, 0.3699, 0.56], ["C", "2i", 0.1758, 0.0937, 0.6599], ["C", "2i", 0.1939, 0.3962, 0.9855], ["C", "2i", 0.1949, 0.0113, 0.59], ["C", "2i", 0.1962, 0.1127, 0.508], ["C", "2i", 0.2153, 0.5224, 0.9105], ["C", "2i", 0.2908, 0.6861, 0.9151], ["C", "2i", 0.321, 0.5817, 0.0656], ["C", "2i", 0.3473, 0.7143, 0.9939], ["N", "2i", 0.015, 0.5145, 0.7068], ["N", "2i", 0.0298, 0.5827, 0.7804], ["N", "2i", 0.1802, 0.2903, 0.4925], ["N", "2i", 0.2197, 0.3609, 0.7874], ["N", "2i", 0.2431, 0.426, 0.0622], ["N", "2i", 0.3565, 0.2408, 0.8193], ["H", "2i", 0.1323, 0.2684, 0.9849], ["H", "2i", 0.1547, 0.5134, 0.5459], ["H", "2i", 0.1709, 0.0161, 0.7245], ["H", "2i", 0.2086, 0.8689, 0.5986], ["H", "2i", 0.212, 0.0519, 0.4522], ["H", "2i", 0.3084, 0.7854, 0.8572], ["H", "2i", 0.2961, 0.1202, 0.8385], ["H", "2i", 0.3631, 0.5996, 0.1284], ["H", "2i", 0.4109, 0.8371, 1.0008], ["H", "2i", 0.448, 0.2349, 0.7703], ["I", "2i", 0.1049, 0.9666, 0.133], ["I", "2i", 0.3415, 0.7308, 0.3868], ["I", "2i", 0.4312, 0.2758, 0.287]], "relaxed_in": "r²SCAN+rVV10", "starting_structure": "a measured one from the Crystallography Open Database"}, "ground_state": {"method": "r²SCAN+rVV10", "program": "dft", "energy_above_hull_meV_per_atom": 238, "band_gap_eV": 1.61, "band_gap_with_spin_orbit_eV": 1.59, "magnetic_order": "none"}, "notes_on_the_results": {"notes": ["The remaining notes are on the crystal's structure and ground state.", "Its volume ends 6% smaller than in the measured structure from which it began. The calculation leaves out thermal and zero-point expansion."]}, "run_times": {"this_property": ["HSE06 single point with band energies, 2 runs (68 atoms, 9 k-points): 53 s (bands at 3 k-points) and 65 s (bands at 7 k-points) on 32 vCPUs (Intel Xeon).", "HSE06+SOC single point with band energies (68 atoms, 9 k-points, bands at 3 k-points): 15 min on 32 vCPUs (Intel Xeon).", "Together these used 9.1 vCPU-hours."]}}